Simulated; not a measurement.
{"formula": "La2CuSbS5", "space_group": "Ima2", "property": "Seebeck coefficient against doping and temperature", "of": {"carriers": "electrons"}, "method": {"name": "Boltzmann equation at a constant relaxation time, on HSE06's bands with spin–orbit coupling, as our own script fitted them to its levels and r²SCAN's", "program": "The DFT code and BoltzTraP2 26.3.1", "known_error": "In our only tests with gaps over 1 eV in r²SCAN, on three oxides and TiCoSb, whose gaps reach 2.2 eV, it fell short of all 14 measured coefficients, typically by a third."}, "notes": ["BoltzTraP2 interpolated the bands from 265 k-points that symmetry leaves distinct, and misses further points near the edges by about 2 meV.", "Each mass is that of one parabolic band with as many electrons and the same conductivity or Seebeck coefficient.", "The values without an axis are for grains of all orientations side by side.", "While one sign of carrier conducts, the coefficient depends on how the relaxation time changes with energy, and not on its length. The second set of values has scattering in proportion to the density of states, which in doped crystals missed measurements by more, nearly always falling short, and sometimes had the wrong sign.", "The highest power factor is sought among the dopings of 10¹⁷ to 10²¹ per cm³ that give the coefficient the carriers' own sign, and leave the Fermi level within 0.5 eV of the gap.", "Doping only moves the Fermi level in the static crystal's bands, which is crude at 10²¹ per cm³. Phonon drag and polarons are left out, and whether the crystal can be so doped or so heated isn't calculated.", "The remaining notes are on the crystal's structure and ground state.", "r²SCAN puts Cu's and Ag's filled d levels too high, so such a compound's gap is typically 0.6 to 1.1 eV too narrow, and can close."], "values": {"net_doping_per_cm3": [1e+18, 1e+19, 1e+20, 1e+21], "seebeck_coefficient_microvolt_per_K": {"300 K": [-573, -377, -196, -46], "600 K": [-660, -462, -266, -81], "900 K": [-699, -501, -303, -109]}, "seebeck_coefficient_with_scattering_by_density_of_states_microvolt_per_K": {"300 K": [-460, -269, -118, -5], "600 K": [-587, -390, -202, -35], "900 K": [-645, -447, -252, -69]}, "seebeck_coefficient_by_axis_microvolt_per_K": {"a": {"300 K": [-584, -388, -205, -51], "600 K": [-668, -470, -274, -86], "900 K": [-706, -507, -309, -114]}, "b": {"300 K": [-574, -378, -193, -28], "600 K": [-649, -451, -254, -61], "900 K": [-684, -486, -288, -91]}, "c": {"300 K": [-509, -313, -136, -52], "600 K": [-620, -422, -232, -88], "900 K": [-683, -485, -290, -118]}}, "conductivity_over_relaxation_time_1e18_per_ohm_m_s": {"300 K": [0.034, 0.34, 3.2, 23], "600 K": [0.026, 0.26, 2.5, 18], "900 K": [0.019, 0.19, 1.8, 14]}, "conductivity_over_relaxation_time_by_axis_1e18_per_ohm_m_s": {"a": {"300 K": [0.063, 0.63, 6.2, 48], "600 K": [0.052, 0.52, 5.0, 38], "900 K": [0.04, 0.4, 3.9, 30]}, "b": {"300 K": [0.028, 0.27, 2.6, 16], "600 K": [0.02, 0.2, 1.9, 12], "900 K": [0.014, 0.14, 1.3, 9.2]}, "c": {"300 K": [0.011, 0.11, 0.82, 3.1], "600 K": [0.0056, 0.055, 0.49, 2.8], "900 K": [0.0036, 0.036, 0.34, 2.3]}}, "fermi_level_above_the_conduction_band_bottom_eV": {"300 K": [-0.1, -0.03, 0.04, 0.17], "600 K": [-0.27, -0.15, -0.02, 0.14], "900 K": [-0.47, -0.29, -0.1, 0.11]}, "conductivity_mass_in_electron_masses": {"300 K": [0.83, 0.83, 0.88, 1.2], "600 K": [1.1, 1.1, 1.1, 1.6], "900 K": [1.5, 1.5, 1.5, 2.0]}, "seebeck_mass_in_electron_masses": {"300 K": [1.8, 1.9, 2.0, 1.5], "600 K": [1.8, 1.8, 1.8, 1.4], "900 K": [1.6, 1.6, 1.6, 1.3]}, "highest_power_factor_over_relaxation_time_1e10_W_per_m_K2_s": {"300 K": 13, "600 K": 21, "900 K": 23}, "doping_at_that_power_factor_per_cm3": {"300 K": 2e+20, "600 K": 3e+20, "900 K": 4e+20}, "seebeck_coefficient_at_that_power_factor_microvolt_per_K": {"300 K": -152, "600 K": -181, "900 K": -189}, "gap_of_these_bands_eV": 2.34}, "structure": {"cell": {"a": 13.302, "b": 7.603, "c": 7.71}, "sites": [["La", "4a", 0, 0, 0], ["La", "4b", 0.25, 0.1372, 0.387], ["Cu", "4a", 0, 0, 0.5357], ["Sb", "4b", 0.25, 0.6766, 0.2217], ["S", "4b", 0.25, 0.5111, 0.4994], ["S", "8c", 0.1019, 0.6574, 0.8327], ["S", "8c", 0.1044, 0.1815, 0.6717]], "relaxed_in": "r²SCAN", "starting_structure": "a calculated one from the Materials Project"}, "ground_state": {"method": "r²SCAN", "program": "dft", "energy_above_hull_meV_per_atom": 2, "magnetic_order": "none"}, "notes_on_the_results": {"notes": ["The bands are r²SCAN's, corrected by a fit to HSE06's own levels at 48 k-points. Near the edges the fit misses a point that is left out of it by about 12 meV, on average.", "The bands have a gap of 2.34 eV, against a gap of 1.72 eV in r²SCAN with spin–orbit coupling. HSE06 places f bands only roughly, so these results would be unreliable if the narrow f bands of La lay near a band edge, which this calculation doesn't tell.", "Within 0.3 eV of their bottom, the conduction bands have minima at a point near k = (0, 0.37, 0) (2 valleys, in one spin–orbit branch), at the zone-boundary point k = (0, 0.5, 0.5) (2 valleys, 0.03 eV higher) and at a point near k = (0, 0.42, 0.02) (2 valleys, in one spin–orbit branch, 0.05 eV higher). Here k is in the reciprocal axes of the conventional cell. Valleys with a barrier of under 15 meV between them count as one. Where the coupling parts the spins, a valley that is named for a point may lie beside it."]}, "run_times": {"this_property": ["r²SCAN+SOC single point with band energies, 2 runs (18 atoms, 3×3×3 k-mesh): 27 s (bands at 6 k-points) and 52 s (bands at 27 k-points) on 16 vCPUs (AMD EPYC).", "r²SCAN+SOC single point with band energies, 6 runs (18 atoms, 3×3×3 k-mesh): from 19 s (bands at 4 k-points) to 86 s (bands at 68 k-points) on 16 vCPUs (AMD EPYC), summing to 6.5 min.", "Gaussian-process model of a hybrid's correction to the bands, 4 runs: 2 to 5 s each on 4 vCPUs (Intel Xeon), summing to 14 s.", "HSE06+SOC single point with band energies, 6 runs (18 atoms, 16 k-points, light settings): from 2.0 min (bands at 6 k-points) to 2.8 min (bands at 9 k-points) on 32 vCPUs (AMD EPYC), summing to 14 min.", "BoltzTraP2, band interpolation and Boltzmann transport (18 atoms, 40 bands, 265 irreducible k-points): 8 s on 4 vCPUs (Intel Xeon).", "BoltzTraP2, band interpolation and search for valleys (18 atoms, 40 bands, 265 irreducible k-points): 3 s on 4 vCPUs (Intel Xeon).", "Together these used 9.7 vCPU-hours."]}}